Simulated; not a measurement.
{"formula": "SnN2", "space_group": "Pa-3", "property": "Mössbauer parameters", "of": {"nucleus": "119Sn"}, "method": {"name": "r²SCAN", "program": "dft", "known_error": "In our tests its isomer shifts missed 27 measured ones by 0.12 mm/s on average, and its splittings were typically a quarter off, and too large for tin(II)."}, "notes": ["The parameters are for atoms at rest. Velocities are for the γ ray of 23.87 keV. The splitting has the sign of eQVzz, for the excited level's tabulated quadrupole moment Q of −132 mb (Stone, IAEA, INDC(NDS)-0833, 2021).", "The isomer shift is against CaSnO₃ or SnO₂, from the density at the nucleus by a straight line that is fitted to the measured shifts of 27 sites. How well it ranks similar crystals hasn't been tested.", "Spin–orbit coupling is left out, which can move the gradients at and beside Sn. In our tests it moved some heavy elements' by next to nothing, and Bi's in Bi₂Se₃ by over half.", "The remaining notes are on the crystal's structure and ground state.", "The gap in r²SCAN is typically 20 to 30% too narrow, by our tests."], "values": {"sites": {"Sn": {"isomer_shift_mm_per_s": 0.81, "quadrupole_splitting_mm_per_s": -0.04, "Vzz_1e21_V_per_m2": 0.54, "asymmetry": 0, "Vzz_axis": "along ⟨111⟩"}}}, "structure": {"cell": {"a": 5.087}, "sites": [["Sn", "4a", 0, 0, 0], ["N", "8c", 0.4159, 0.4159, 0.4159]], "relaxed_in": "r²SCAN", "starting_structure": "a calculated one from the Open Quantum Materials Database"}, "ground_state": {"method": "r²SCAN", "program": "dft", "energy_above_hull_meV_per_atom": 358, "magnetic_order": "none"}, "notes_on_the_results": {"notes": ["By Löwdin's projections, Sn's valence shell holds 1.00 s and 1.67 p electrons, of which the p orbital along the axis of Vzz holds 0.56 electrons, and the two across it 0.55 each on average. These counts move charge from anions to cations, so they compare only between sites with like neighbours, and to about 0.03 electron. In our tests an imbalance of under 0.2 electron followed the gradient poorly. In a few test crystals an s electron was worth about +3.6 mm/s of shift, and a p electron −0.4."]}, "run_times": {"this_property": ["r²SCAN single point with electric field gradients (12 atoms, 432 k-points): 10 s on 4 vCPUs (AMD EPYC).", "r²SCAN single point (12 atoms, 432 k-points): 11 s on 4 vCPUs (AMD EPYC).", "Together these used 84 vCPU-seconds."]}}